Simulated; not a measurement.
{"formula": "Sr3Al2Si3", "space_group": "Cmcm", "property": "electric field gradients and quadrupole couplings", "method": {"name": "r²SCAN", "program": "dft", "known_error": "In our tests on 74 crystals, 83 quadrupole couplings of various elements lay typically 10% from the measured ones, and within 25% four times in five, though small ones can be far off."}, "notes": ["The gradients are for atoms at rest. Vzz is the tensor's principal value of largest size. A coupling is the size of eQVzz/h, for the isotope's tabulated quadrupole moment Q (Stone, IAEA, INDC(NDS)-0833, 2021). A site's number counts its element's sites in the structure's order."], "caution": "Some of these results are doubtful; see the notes after them.", "structure": {"cell": {"a": 4.391, "b": 11.898, "c": 15.77}, "sites": [["Sr", "4c", 0, 0.03, 0.25], ["Sr", "8f", 0, 0.3379, 0.0997], ["Al", "8f", 0, 0.3741, 0.6178], ["Si", "4c", 0, 0.7458, 0.25], ["Si", "8f", 0, 0.0728, 0.0502]], "relaxed_in": "r²SCAN", "starting_structure": "a calculated one from the Alexandria database"}, "values": {"sites": {"Sr1": {"Vzz_1e21_V_per_m2": -2.63, "asymmetry": 0.2, "isotope": "87Sr", "quadrupole_coupling_size_MHz": 19.4, "highest_NQR_line_MHz": 3.22}, "Sr2": {"Vzz_1e21_V_per_m2": -0.93, "asymmetry": 0.6, "isotope": "87Sr", "quadrupole_coupling_size_MHz": 6.83, "highest_NQR_line_MHz": 1.1}, "Al": {"Vzz_1e21_V_per_m2": -0.34, "asymmetry": 0.95, "Vzz_axis": "at 77° to its shortest bond (to Si)", "isotope": "27Al", "quadrupole_coupling_size_MHz": 1.21, "highest_NQR_line_MHz": 0.324}, "Si1": {"Vzz_1e21_V_per_m2": -2.57, "asymmetry": 0.76}, "Si2": {"Vzz_1e21_V_per_m2": -0.91, "asymmetry": 0.32}}}, "ground_state": {"method": "r²SCAN", "program": "dft", "energy_above_hull_meV_per_atom": 102, "magnetic_order": "none"}, "notes_on_the_results": {"notes": ["By Löwdin's projections, Al's p orbital along the axis of Vzz holds 0.88 electrons, and the two across it 0.69 each on average. These counts move charge from anions to cations, so they compare only between sites with like neighbours, and to about 0.03 electron. In our tests an imbalance of under 0.2 electron followed the gradient poorly.", "At Sr1, Sr2, Si1 and Si2, a coarser mesh of k-points may change the gradient by up to a quarter, or by 0.04 × 10²¹ V/m² where it is small.", "Where the asymmetry is near 1, Vzz's sign and axis say little."]}, "run_times": {"this_property": ["r²SCAN single point with electric field gradients, 2 runs (16 atoms): 12 s (288 k-points) and 24 s (480 k-points) on 16 vCPUs (Intel Xeon).", "r²SCAN single point (16 atoms, 288 k-points): 17 s on 16 vCPUs (Intel Xeon).", "Together these used 14 vCPU-minutes."]}}